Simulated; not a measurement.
{"material": "KTa₀.₂₅Nb₀.₇₅O₃/LaGa₀.₅Sc₀.₅O₃ on KTa₀.₂₅Nb₀.₇₅O₃(001)", "family": "junctions of perovskite oxides", "design": {"substrate": "KTa0.25Nb0.75O3", "face": "001", "first": "KTa0.25Nb0.75O3", "second": "LaGa0.5Sc0.5O3"}, "junction": "KTa₀.₂₅Nb₀.₇₅O₃/LaGa₀.₅Sc₀.₅O₃ on KTa₀.₂₅Nb₀.₇₅O₃(001)", "structure": "perovskite", "substrate": "KTa₀.₂₅Nb₀.₇₅O₃", "face": "(001)", "method": {"program": "dft", "version": "0.2.0 for most permittivities and relaxations of superlattices", "settings": "PAW at 520 eV. Each layer is relaxed in r²SCAN as a strained bulk crystal. Its band edges are those of a dielectric-dependent hybrid, which is PBE0 with its share of exact exchange set once to the inverse of the layer's electronic permittivity in r²SCAN. r²SCAN adds the shifts from a finer k-mesh and from spin–orbit coupling. The potentials at the atoms of an r²SCAN superlattice line up the two layers, whose middles are held while the interfaces relax, and the barriers are the mean of its two interfaces'."}, "check_against_measurements": {"summary": "The barrier for holes was compared with five measured junctions (Schafranek et al., 2011; Treske et al., 2015; Baniecki et al., 2017; Kim et al., 2019; Hoffmann et al., 2026), which are too few for a verdict. Two of the five are photoemission values that their authors think 0.3 and 0.4 eV too small, and two more junctions were left out since laboratories disagree. Its mean error was 0.58 eV in a value, more than the measured values' mean size of 0.34 eV, and 0.43 eV in a change between two junctions, which beats predicting no change (0.73 eV) only through one of the five. Two barriers calculated as 1.1 eV were measured as 0.16 and 0.30 eV, and one calculated as −0.54 eV as 0.15 eV. HSE06, which hadn't been chosen beforehand, did better on the same five, with 0.37 eV in a value and 0.16 eV in a change. The barrier for electrons did worse than predicting no change, with a mean error of 1.2 eV on six junctions, whose values were derived from valence offsets and gaps, or from tunnelling fits that their authors call underestimates (Kim et al., 2017 and 2019; Cho et al., 2021). Alloys and the gaps are unchecked.", "properties": {"barrier for holes": {"bar": "missed, with too few cases, an error in a change of 0.43 eV, against a bar of 0.35 and 0.73 for predicting no change, and an error in a value of 0.58 eV, against a bar of 0.17", "least_change_taken_as_resolved": "0.75 eV"}}, "failed": {"barrier for electrons": "an error in a change of 0.83 eV, against a bar of 0.13 and 0.27 for predicting no change"}}, "warnings": "An alloy is one small ordered cell, the interfaces are undoped, and the atoms don't vibrate. Whether a layer could be grown, or would relax its strain, separate or take another structure, is untested. Each bulk layer keeps a centre of inversion, so a ferroelectric is calculated unpolarised. The superlattice's free planes can polarise. In five junctions with a titanate, barring their moves in the plane changed the r²SCAN line-up by up to 0.05 eV. Relaxed in the DFT code's r²SCAN, eleven alloys' lattice constants lay from 0.1% below to 0.8% above the interpolated ones, so an alloy's strains can be out by that much. Two B cations in equal amounts are in rock-salt order, whose gap may be far from a random alloy's. The layers share an AO plane at one interface and a BO₂ plane at the other, and the barriers are the mean of the two. Those planes leave no charge even where the cations' valences differ, so any electron gas is left out.", "definitions": "The barrier for electrons is the second layer's conduction edge less the first's, and that for holes is the first's valence edge less the second's. Of the four methods, the last is the result, and the only one that the check against measurements speaks of. The substrate only sets the lattice in the plane. Strain is positive under tension, against a lattice that in an alloy is interpolated linearly between calculated ones.", "barriers_from_the_first_layer_into_the_second_eV": {"r²SCAN": {"electrons": 2.94, "holes": -0.129}, "HSE06": {"electrons": 3.333, "holes": -0.11}, "dielectric-dependent hybrid": {"electrons": 3.378, "holes": 0.093}, "that hybrid with spin–orbit coupling": {"electrons": 3.402, "holes": 0.094}}, "calculated_alignment": "between straddling and staggered, as one barrier is under 0.1 eV", "layers": [{"material": "KTa₀.₂₅Nb₀.₇₅O₃", "is_an_ordered_model_of_an_alloy": true, "strains_along_the_cell_vectors_in_the_plane_percent": [0.0, 0.0], "principal_strains_in_the_plane_percent": [0.0, 0.0], "strain_along_the_growth_percent": 0.01, "mean_bonds_A": {"Ta–O": 1.996, "Nb–O": 1.998}, "mean_B_O_B_angles_degrees": {"in the plane": 180.0, "across the plane": 180.0}, "electronic_permittivity_r2scan": 5.52, "share_of_exact_exchange": 0.181, "orbitals_of_the_edges_r2scan": {"valence": {"O 2p": 1.0}, "conduction": {"Ta 5d": 0.015, "Nb 4d": 0.985}}, "gap_eV": {"r²SCAN": 1.993, "HSE06": 2.881, "dielectric-dependent hybrid": 3.043, "that hybrid with spin–orbit coupling": 3.019}, "structure_before_relaxing_A": {"symbols": ["O", "O", "O", "O", "O", "O", "O", "O", "O", "O", "O", "O", "Ta", "Nb", "Nb", "Nb", "K", "K", "K", "K"], "cell": [[5.649, 0.0, 0.0], [0.0, 5.649, 0.0], [0.0, 0.0, 7.989]], "positions": [[1.271025, 1.553475, -0.199722], [4.095525, 1.271025, 0.199722], [1.553475, 4.377975, -0.199722], [4.377975, 4.095525, 0.199722], [0.282454, 0.0, 1.99725], [2.542046, 2.8245, 1.99725], [1.271025, 1.553475, 4.194222], [4.095525, 1.271025, 3.794778], [1.553475, 4.377975, 4.194222], [4.377975, 4.095525, 3.794778], [-0.282454, 0.0, 5.99175], [3.106954, 2.8245, 5.99175], [0.0, 0.0, 0.0], [2.8245, 2.8245, 0.0], [0.0, 0.0, 3.9945], [2.8245, 2.8245, 3.9945], [2.8245, 0.0, 1.99725], [0.0, 2.8245, 1.99725], [2.8245, 0.0, 5.99175], [0.0, 2.8245, 5.99175]]}, "structure_after_relaxing_A": {"symbols": ["O", "O", "O", "O", "O", "O", "O", "O", "O", "O", "O", "O", "Ta", "Nb", "Nb", "Nb", "K", "K", "K", "K"], "cell": [[5.649, 0.0, 0.0], [0.0, 5.649, 0.0], [1.2e-05, -1e-05, 7.989655]], "positions": [[1.411068, 1.411091, 7.989617], [4.237901, 1.411053, 4.5e-05], [1.411111, 4.237938, 7.98961], [4.237943, 4.2379, 3.8e-05], [0.0001, -1.1e-05, 1.995743], [2.8244, 2.824479, 1.997378], [1.412139, 1.412164, 3.994866], [4.236888, 1.412089, 3.99478], [1.412124, 4.236901, 3.994875], [4.236873, 4.236826, 3.994789], [5.648912, 1e-06, 5.993912], [2.824612, 2.824512, 5.992277], [0.0, 0.0, -0.0], [2.8245, 2.8245, -0.0], [6e-06, -5e-06, 3.994828], [2.824506, 2.824495, 3.994828], [2.824536, -2.1e-05, 2.000396], [-2.4e-05, 2.824503, 2.000388], [2.824476, 1.1e-05, 5.989259], [3.6e-05, 2.824488, 5.989267]]}}, {"material": "LaGa₀.₅Sc₀.₅O₃", "is_an_ordered_model_of_an_alloy": true, "strains_along_the_cell_vectors_in_the_plane_percent": [0.5, 0.5], "principal_strains_in_the_plane_percent": [0.5, 0.5], "strain_along_the_growth_percent": -0.46, "mean_bonds_A": {"Ga–O": 1.999, "Sc–O": 2.09}, "mean_B_O_B_angles_degrees": {"in the plane": 154.3, "across the plane": 152.3}, "electronic_permittivity_r2scan": 4.63, "share_of_exact_exchange": 0.216, "orbitals_of_the_edges_r2scan": {"valence": {"O 2p": 0.958, "Ga 3d": 0.007, "La 5p": 0.021, "La 5d": 0.009}, "conduction": {"O 2s": 0.021, "O 2p": 0.038, "Ga 4p": 0.016, "Sc 3d": 0.346, "La 5d": 0.242, "La 4f": 0.335}}, "gap_eV": {"r²SCAN": 4.804, "HSE06": 6.104, "dielectric-dependent hybrid": 6.514, "that hybrid with spin–orbit coupling": 6.514}, "structure_before_relaxing_A": {"symbols": ["O", "O", "O", "O", "O", "O", "O", "O", "O", "O", "O", "O", "Ga", "Sc", "Sc", "Ga", "La", "La", "La", "La"], "cell": [[5.649, 0.0, 0.0], [0.0, 5.649, 0.0], [0.0, 0.0, 7.925336]], "positions": [[1.271025, 1.553475, -0.198141], [4.095525, 1.271025, 0.198141], [1.553475, 4.377975, -0.198141], [4.377975, 4.095525, 0.198141], [0.28244, 0.0, 1.981334], [2.54206, 2.8245, 1.981334], [1.271025, 1.553475, 4.160809], [4.095525, 1.271025, 3.764527], [1.553475, 4.377975, 4.160809], [4.377975, 4.095525, 3.764527], [-0.28244, 0.0, 5.944002], [3.10694, 2.8245, 5.944002], [0.0, 0.0, 0.0], [2.8245, 2.8245, 0.0], [0.0, 0.0, 3.962668], [2.8245, 2.8245, 3.962668], [2.8245, 0.0, 1.981334], [0.0, 2.8245, 1.981334], [2.8245, 0.0, 5.944002], [0.0, 2.8245, 5.944002]]}, "structure_after_relaxing_A": {"symbols": ["O", "O", "O", "O", "O", "O", "O", "O", "O", "O", "O", "O", "Ga", "Sc", "Sc", "Ga", "La", "La", "La", "La"], "cell": [[5.649, 0.0, 0.0], [0.0, 5.649, 0.0], [0.029289, 0.0, 7.912481]], "positions": [[1.205014, 1.589635, 7.557886], [4.075873, 1.180966, 0.353506], [1.602416, 4.468034, 7.558975], [4.473275, 4.059365, 0.354595], [0.48257, 0.110649, 1.928266], [2.356574, 2.935149, 2.027974], [1.266017, 1.643534, 4.309746], [4.01487, 1.234865, 3.601645], [1.663419, 4.414135, 4.310836], [4.412272, 4.005466, 3.602735], [5.195719, -0.110649, 5.984215], [3.321715, 2.713851, 5.884507], [-0.0, 0.0, -0.0], [2.8245, 2.8245, -0.0], [0.014644, 0.0, 3.95624], [2.839144, 2.8245, 3.95624], [2.876178, -0.189931, 1.985865], [-0.037034, 2.634569, 1.970376], [2.802111, 0.189931, 5.926616], [0.066322, 3.014431, 5.942105]]}}], "superlattice": {"thicknesses_A": {"KTa₀.₂₅Nb₀.₇₅O₃": 22.0, "LaGa₀.₅Sc₀.₅O₃": 25.7}, "atoms_held": [1, 3, 6, 8, 11, 14, 17, 20, 23, 26, 29, 31, 34, 36, 39, 42, 45, 48, 51, 53, 56, 59, 63, 66, 70, 73, 76, 79, 82, 85, 89, 92, 95, 98, 102, 105, 108, 111, 115, 118], "structure_before_relaxing_A": {"symbols": ["O", "O", "O", "O", "O", "O", "O", "O", "O", "O", "O", "O", "O", "O", "O", "O", "O", "O", "O", "O", "O", "O", "O", "O", "O", "O", "O", "O", "O", "O", "O", "O", "O", "Ta", "Ta", "Ta", "Nb", "Nb", "Nb", "Nb", "Nb", "Nb", "Nb", "Nb", "K", "K", "K", "K", "K", "K", "K", "K", "K", "K", "K", "O", "O", "O", "O", "O", "O", "O", "O", "O", "O", "O", "O", "O", "O", "O", "O", "O", "O", "O", "O", "O", "O", "O", "O", "O", "O", "O", "O", "O", "O", "O", "O", "O", "O", "O", "O", "O", "O", "O", "Ga", "Ga", "Ga", "Sc", "Sc", "Sc", "Sc", "Sc", "Sc", "Sc", "Ga", "Ga", "Ga", "La", "La", "La", "La", "La", "La", "La", "La", "La", "La", "La", "La", "La"], "cell": [[5.649, 0.0, 0.0], [0.0, 5.649, 0.0], [0.095222, -2.8e-05, 47.687114]], "positions": [[1.506278, 1.411073, 47.687076], [1.411068, 1.411091, 7.989617], [1.41108, 1.411081, 15.979272], [4.237913, 1.411043, 7.9897], [4.237925, 1.411033, 15.979355], [1.506321, 4.23792, 47.687069], [1.411111, 4.237938, 7.98961], [1.411123, 4.237928, 15.979265], [4.237955, 4.23789, 7.989693], [4.237967, 4.23788, 15.979348], [5.6491, 5.648989, 1.995743], [5.649112, 5.648979, 9.985398], [5.649124, 5.648969, 17.975053], [2.8244, 2.824479, 1.997378], [2.824412, 2.824469, 9.987033], [2.824424, 2.824459, 17.976688], [1.412139, 1.412164, 3.994866], [1.412151, 1.412154, 11.984521], [1.412163, 1.412144, 19.974176], [4.236888, 1.412089, 3.99478], [4.2369, 1.412079, 11.984435], [4.236912, 1.412069, 19.97409], [1.412124, 4.236901, 3.994875], [1.412136, 4.236891, 11.98453], [1.412148, 4.236881, 19.974185], [4.236873, 4.236826, 3.994789], [4.236885, 4.236816, 11.984444], [4.236897, 4.236806, 19.974099], [5.648912, 1e-06, 5.993912], [5.648924, 5.648991, 13.983567], [2.824612, 2.824512, 5.992277], [2.824624, 2.824502, 13.981932], [2.824636, 2.824492, 21.971587], [0.0, -0.0, -0.0], [5.649012, 5.64899, 7.989655], [5.649024, 5.64898, 15.97931], [2.824512, 2.82449, 7.989655], [2.824524, 2.82448, 15.97931], [5.649006, 5.648995, 3.994828], [5.649018, 5.648985, 11.984483], [5.64903, 5.648975, 19.974138], [2.824506, 2.824495, 3.994828], [2.824518, 2.824485, 11.984483], [2.82453, 2.824475, 19.974138], [2.824536, 5.648979, 2.000396], [2.824548, 5.648969, 9.990051], [2.82456, 5.648959, 17.979706], [5.648976, 2.824503, 2.000388], [5.648988, 2.824493, 9.990043], [5.649, 2.824483, 17.979698], [2.824476, 1.1e-05, 5.989259], [2.824488, 1e-06, 13.978914], [5.649036, 2.824488, 5.989267], [5.649048, 2.824478, 13.978922], [5.64906, 2.824468, 21.968577], [1.18308, 1.589608, 23.595077], [1.212369, 1.589607, 31.507558], [1.241658, 1.589608, 39.420039], [4.083228, 1.180938, 24.303178], [4.112517, 1.180938, 32.215659], [4.141806, 1.180938, 40.12814], [4.075873, 1.180966, 0.353506], [1.580482, 4.468007, 23.596166], [1.609771, 4.468006, 31.508647], [1.63906, 4.468006, 39.421128], [4.48063, 4.059338, 24.304267], [4.509919, 4.059338, 32.216748], [4.539208, 4.059338, 40.129229], [4.473275, 4.059365, 0.354595], [0.489925, 0.110621, 25.877938], [0.519214, 0.110621, 33.790419], [0.548503, 0.110621, 41.7029], [2.363929, 2.935122, 25.977646], [2.393218, 2.935122, 33.890127], [2.422507, 2.935122, 41.802608], [1.273372, 1.643507, 28.259418], [1.302661, 1.643507, 36.171899], [1.33195, 1.643507, 44.08438], [4.022225, 1.234837, 27.551317], [4.051514, 1.234837, 35.463798], [4.080803, 1.234837, 43.376279], [1.670774, 4.414108, 28.260508], [1.700063, 4.414108, 36.172989], [1.729352, 4.414108, 44.08547], [4.419627, 4.005439, 27.552407], [4.448916, 4.005439, 35.464888], [4.478205, 4.005439, 43.377369], [5.173785, 5.538324, 22.021406], [5.203074, 5.538324, 29.933887], [5.232363, 5.538324, 37.846368], [5.261652, 5.538324, 45.758849], [3.32907, 2.713824, 29.834179], [3.358359, 2.713824, 37.74666], [3.387648, 2.713824, 45.659141], [5.656355, 5.648972, 23.949672], [5.685644, 5.648972, 31.862153], [5.714933, 5.648972, 39.774634], [2.831855, 2.824473, 23.949672], [2.861144, 2.824472, 31.862153], [2.890433, 2.824472, 39.774634], [2.8245, 2.8245, 0.0], [5.670999, 5.648972, 27.905912], [5.700288, 5.648972, 35.818393], [5.729577, 5.648972, 43.730874], [2.846499, 2.824472, 27.905912], [2.875788, 2.824472, 35.818393], [2.905077, 2.824472, 43.730874], [2.883533, 5.459042, 25.935537], [2.912822, 5.459042, 33.848018], [2.942111, 5.459042, 41.760499], [5.619321, 2.634542, 25.920048], [5.64861, 2.634542, 33.832529], [5.677899, 2.634542, 41.74501], [2.780177, 0.189903, 21.963807], [2.809466, 0.189903, 29.876288], [2.838755, 0.189903, 37.788769], [2.868044, 0.189903, 45.70125], [0.073677, 3.014404, 29.891777], [0.102966, 3.014404, 37.804258], [0.132255, 3.014404, 45.716739]]}, "structure_after_relaxing_A": {"symbols": ["O", "O", "O", "O", "O", "O", "O", "O", "O", "O", "O", "O", "O", "O", "O", "O", "O", "O", "O", "O", "O", "O", "O", "O", "O", "O", "O", "O", "O", "O", "O", "O", "O", "Ta", "Ta", "Ta", "Nb", "Nb", "Nb", "Nb", "Nb", "Nb", "Nb", "Nb", "K", "K", "K", "K", "K", "K", "K", "K", "K", "K", "K", "O", "O", "O", "O", "O", "O", "O", "O", "O", "O", "O", "O", "O", "O", "O", "O", "O", "O", "O", "O", "O", "O", "O", "O", "O", "O", "O", "O", "O", "O", "O", "O", "O", "O", "O", "O", "O", "O", "O", "Ga", "Ga", "Ga", "Sc", "Sc", "Sc", "Sc", "Sc", "Sc", "Sc", "Ga", "Ga", "Ga", "La", "La", "La", "La", "La", "La", "La", "La", "La", "La", "La", "La", "La"], "cell": [[5.649, 0.0, 0.0], [0.0, 5.649, 0.0], [0.095222, -2.8e-05, 47.687114]], "positions": [[1.360502, 1.472077, 47.284884], [1.411068, 1.411091, 7.989617], [1.412051, 1.384259, 15.959807], [4.237913, 1.411043, 7.9897], [4.239033, 1.385951, 15.997634], [1.547611, 4.392729, 47.276473], [1.411111, 4.237938, 7.98961], [1.408734, 4.208221, 15.957034], [4.237955, 4.23789, 7.989693], [4.234108, 4.209163, 15.995968], [5.770362, 5.664634, 1.968851], [5.649112, 5.648979, 9.985398], [5.708434, 5.616713, 17.969665], [2.69337, 2.835411, 2.081922], [2.824412, 2.824469, 9.987033], [2.752281, 2.797388, 17.971362], [1.375528, 1.404791, 4.052311], [1.412151, 1.412154, 11.984521], [1.457791, 1.328828, 20.11316], [4.216192, 1.409015, 3.972821], [4.2369, 1.412079, 11.984435], [4.225469, 1.367567, 19.866112], [1.370506, 4.247975, 4.050425], [1.412136, 4.236891, 11.98453], [1.454815, 4.24724, 20.121328], [4.214708, 4.250254, 3.973413], [4.236885, 4.236816, 11.984444], [4.231562, 4.221208, 19.900692], [5.619565, 0.002597, 6.004373], [5.648924, 5.648991, 13.983567], [2.821091, 2.827383, 6.017632], [2.824624, 2.824502, 13.981932], [3.023093, 2.694639, 21.864183], [-0.051059, 0.022428, 0.054135], [5.649012, 5.64899, 7.989655], [5.651139, 5.730368, 15.982945], [2.824512, 2.82449, 7.989655], [2.816664, 2.908727, 15.965662], [5.769309, 5.651463, 4.053942], [5.649018, 5.648985, 11.984483], [5.62351, 5.755318, 19.995239], [2.937526, 2.826903, 3.968251], [2.824518, 2.824485, 11.984483], [2.839016, 2.940043, 19.960463], [2.860107, 5.6469, 2.031839], [2.824548, 5.648969, 9.990051], [2.81712, 5.693327, 17.947304], [5.657654, 2.822912, 2.031718], [5.648988, 2.824493, 9.990043], [5.647548, 2.864122, 17.959986], [2.854872, 0.001322, 6.010825], [2.824488, 1e-06, 13.978914], [5.670238, 2.825876, 6.013639], [5.649048, 2.824478, 13.978922], [5.674292, 2.895594, 22.052646], [1.366396, 1.435295, 23.754483], [1.212369, 1.589607, 31.507558], [1.243486, 1.588227, 39.412442], [4.161234, 1.19962, 24.199473], [4.112517, 1.180938, 32.215659], [4.141699, 1.181303, 40.114281], [4.157269, 1.285763, 0.011189], [1.649626, 4.480287, 23.693554], [1.609771, 4.468006, 31.508647], [1.638691, 4.464215, 39.414352], [4.445588, 4.143933, 24.284525], [4.509919, 4.059338, 32.216748], [4.535812, 4.058747, 40.117044], [4.391922, 4.154163, 0.019396], [0.468014, 0.081718, 25.917059], [0.519214, 0.110621, 33.790419], [0.542986, 0.107245, 41.663511], [2.394831, 2.942894, 25.990428], [2.393218, 2.935122, 33.890127], [2.42919, 2.931155, 41.780198], [1.279671, 1.657442, 28.253421], [1.302661, 1.643507, 36.171899], [1.29623, 1.658521, 44.021366], [4.030579, 1.242461, 27.548023], [4.051514, 1.234837, 35.463798], [4.055749, 1.20639, 43.370935], [1.693293, 4.429166, 28.264181], [1.700063, 4.414108, 36.172989], [1.746904, 4.43821, 44.01804], [4.448464, 3.992344, 27.558478], [4.448916, 4.005439, 35.464888], [4.500819, 3.97383, 43.375391], [5.373547, 5.631884, 21.907994], [5.204135, 5.541019, 29.9407], [5.232363, 5.538324, 37.846368], [5.328114, 5.584026, 45.678609], [3.334787, 2.71504, 29.839523], [3.358359, 2.713824, 37.74666], [3.312825, 2.725627, 45.605584], [5.721609, 5.622035, 23.989612], [5.685644, 5.648972, 31.862153], [5.712185, 5.647213, 39.753274], [2.833355, 2.825426, 23.979985], [2.861144, 2.824472, 31.862153], [2.891653, 2.822277, 39.758302], [2.816668, 2.865697, 0.012865], [5.673664, 5.656515, 27.913878], [5.700288, 5.648972, 35.818393], [5.741522, 5.632955, 43.667737], [2.864537, 2.836253, 27.912954], [2.875788, 2.824472, 35.818393], [2.881643, 2.822075, 43.69813], [2.87891, 5.492623, 25.926716], [2.912822, 5.459042, 33.848018], [2.937795, 5.451157, 41.731473], [5.640082, 2.658456, 25.891838], [5.64861, 2.634542, 33.832529], [5.680107, 2.625624, 41.718192], [2.819827, 0.159975, 22.158539], [2.812144, 0.19561, 29.877628], [2.838755, 0.189903, 37.788769], [2.89158, 0.18081, 45.644761], [0.079208, 3.018944, 29.882107], [0.102966, 3.014404, 37.804258], [0.061626, 2.955259, 45.663203]]}}, "run_times": ["r²SCAN relaxation of a strained layer in the DFT code, 4 runs (20 atoms): 31 to 92 s each on 16 vCPUs (AMD EPYC, Intel Xeon).", "r²SCAN bands and permittivity of a strained layer in the DFT code, 2 runs (20 atoms): 63 to 153 s each on 16 vCPUs (AMD EPYC, Intel Xeon).", "r²SCAN, HSE06, dielectric-dependent hybrid and spin–orbit levels of a strained layer in the DFT code, 2 runs (20 atoms): 105 to 241 s each on 16 vCPUs (AMD EPYC, Intel Xeon).", "r²SCAN relaxation of the superlattice (120 atoms): 738 s on 16 vCPUs (Intel Xeon)."]}